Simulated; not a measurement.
{"formula": "Rb6CaI8", "space_group": "R-3", "property": "refractive index and optical absorption", "method": {"name": "r²SCAN with spin–orbit coupling, by independent particles, with the shift that would give HSE06's gap without the coupling, and without excitons, local fields or phonons", "program": "dft", "known_error": "In our tests it missed 15 measured gaps of compounds of Tl, Pb or Bi by 0.4 eV on average, mostly too low, and eight refractive indices were 4% too high."}, "notes": ["Each transition is smeared by 0.1 eV, which limits how well an onset is placed.", "The onsets rest on HSE06's gap, which is too narrow in such halides, and leave out excitons, which lower a real edge and so take back part of that error. In our tests on five, that gap lay from 1.5 eV under the measured edge of absorption to 0.3 above it.", "The remaining notes are on the crystal's structure and ground state.", "The gap of a halide in r²SCAN+rVV10 is typically 25 to 35% too narrow, by our tests.", "With spin–orbit coupling a gap in r²SCAN+rVV10 is usually too narrow, so it needn't be nearer the real one than the gap without."], "values": {"refractive_index_at_long_wavelengths": 1.77, "electronic_permittivity": 3.12, "refractive_index_at_589_nm": 1.81, "birefringence_at_long_wavelengths": 0.004, "birefringence_at_589_nm": 0.005, "abbe_number": 25, "onset_of_direct_absorption_at_1_per_μm_eV": 4.54, "onset_above_band_gap_eV": 0.1, "onset_of_direct_absorption_at_10_per_μm_eV": 5.1, "direct_absorption_at_589_nm_per_μm": 0, "efficiency_of_an_ideal_solar_cell_0.5_μm_thick_by_direct_absorption_percent": 0.0}, "structure": {"cell": {"a": 10.614, "c": 21.148}, "sites": [["Rb", "18f", 0.0157, 0.4044, 0.9207], ["Ca", "3a", 0, 0, 0], ["I", "6c", 0, 0, 0.3425], ["I", "18f", 0.008, 0.2475, 0.0849]], "relaxed_in": "r²SCAN+rVV10", "starting_structure": "a calculated one from the Alexandria database"}, "ground_state": {"method": "r²SCAN+rVV10", "program": "dft", "energy_above_hull_meV_per_atom": 24, "magnetic_order": "none"}, "notes_on_the_results": {"notes": ["Every transition is moved up by 0.37 eV, which without the coupling would make the least direct gap 4.76 eV, as in HSE06. The coupling narrows r²SCAN's least direct gap by 0.31 eV, to 4.08 eV, which the shift makes 4.45 eV. It narrows r²SCAN's band gap by 0.29 eV, and the same change turns the 4.74 eV in HSE06 into 4.45 eV.", "Some polarisation reaches 1 per μm at 4.51 eV, and at 4.64 eV all of them do, a spread of 0.13 eV. By axis, it is first reached at 4.51 eV across c and 4.64 eV along c.", "Up to 11 eV, the mean ε₂, smoothed by 0.1 eV, has a peak of 5.3 at 7.3 eV.", "Without the coupling, by the same functional and shift, absorption would reach 1 per μm at 4.80 eV, which is 0.06 eV above its band gap of 4.74 eV; the spread between polarisations would be 0.20 eV; the index at 589 nm would be 1.81; the Abbe number would be 25.6; a film's efficiency would be 0.0%."]}, "run_times": {"this_property": ["r²SCAN single point, 2 runs (15 atoms): 18 s (3×3×3 k-mesh) and 32 s (4×4×4 k-mesh) on 4 vCPUs (Intel Xeon).", "r²SCAN single point with band energies, 2 runs (15 atoms, 3×3×3 k-mesh): 8 s (bands at 29 k-points) and 9 s (bands at 18 k-points) on 16 vCPUs (AMD EPYC).", "HSE06 single point with band energies (15 atoms, 9 k-points, bands at 4 k-points): 21 s on 16 vCPUs (AMD EPYC).", "r²SCAN+SOC single point with band energies (15 atoms, 3×3×3 k-mesh, with a search for the band edges over many further k-points): 34 s on 16 vCPUs (Intel Xeon).", "r²SCAN+SOC single point with independent-particle optics (15 atoms, 50 k-points, 400-point k-mesh for the optics, 436 bands): 3.9 min on 16 vCPUs (AMD EPYC).", "r²SCAN single point with independent-particle optics (15 atoms, 50 k-points, 400-point k-mesh for the optics, 218 bands): 46 s on 16 vCPUs (AMD EPYC).", "r²SCAN single point with independent-particle optics (15 atoms, 3×3×3 k-mesh, 218 bands, k·p interpolation between the k-points): 2.2 min on 4 vCPUs (Intel Xeon).", "Together these used 1.8 vCPU-hours."]}}